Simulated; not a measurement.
{"material": "monolayer GaSe on Nb(110)", "family": "contacts to monolayer semiconductors", "design": {"channel": "GaSe", "contact": "Nb", "face": null}, "system": "monolayer GaSe on Nb(110)", "channel": "GaSe", "contact": "Nb", "contact_structure": "bcc", "contact_face": "(110)", "method": "One unstrained sheet on a slab of the contact, relaxed in r²SCAN+rVV10 by our DFT code, with 0.1 eV of Gaussian smearing, from a structure that the learned potential PET-MAD had chosen and relaxed. The free sheet's HSE06 band edges, with spin–orbit shifts from r²SCAN in VASP, are placed by the electrostatic potential at the sheet's innermost atoms. The values are the cells' weighted mean.", "check_against_measurements": {"summary": "Against published spectra of 18 monolayers on clean conductors (such as those of Bruix et al.), hole barriers were 0.20 eV off (root mean square, and 0.64 at worst), and the change from one channel to another 0.13 eV off, while three monolayer transistors' electron barriers (Xing et al. and Liu et al.) were 0.16 to 0.63 eV under the calculated ones. The change from one contact to another is much less sure: in those spectra it was 0.23 eV off, no better than predicting no change (0.20), and in devices, mostly of thicker flakes that were calculated as one sheet, it was 0.34 eV off against 0.42, a gain that rests on one laboratory's series, with only 5 of 14 large calculated changes measured at half their size or more. One more measured contact gave no result, as its relaxation didn't settle. A later comparison, with one spectrum each of MoSSe, WSSe, PtTe₂, phosphorene, arsenene and PbI₂ (such as that of Sakano et al.), was worse: their hole barriers were 0.38 eV off (0.73 for phosphorene), and a change of channel 0.41 eV, against 0.73 for predicting none. Beyond those, only the dichalcogenides of Mo and W, PtSe₂, InSe and GaSe were compared. The other properties, the metallic compounds and most of the other contacts weren't.", "properties": {"electron barrier": {"bar": "missed, with an error of 0.23 eV in a change of contact in spectra, against 0.20 for predicting no change, though it met the bar in devices and, over all the spectra, for a change of channel", "least_change_taken_as_resolved": "0.45 eV"}, "hole barrier": {"bar": "missed, with an error of 0.23 eV in a change of contact in spectra, against 0.20 for predicting no change, though it met the bar in devices and, over all the spectra, for a change of channel", "least_change_taken_as_resolved": "0.45 eV"}}, "failed": {"a barrier's change between two contacts, against spectra": "an error in a change of 0.23 eV, against a bar of 0.40 and 0.20 for predicting no change, though it beat that against devices"}}, "limits": "This is an ideal, clean and static contact to an undoped sheet, unlike a metal that is evaporated straight onto one. The free sheet's edges are moved rigidly, which leaves out the contact's screening of the gap and the mixing of their states. Barriers read from transistors can be far lower. Only pure Fe, Co and Ni have spin, and no charge density wave is looked for, though a contact's free top layer can relax into one. The sheet can shift one thin slab's work function by up to about 0.3 eV.", "caution": "Some of these results are doubtful; see the notes after them.", "definitions": "The electron barrier is the sheet's conduction edge less the Fermi level, and the hole barrier the Fermi level less its valence edge. The spacing is between the two facing planes of atoms. The work of separation parts the two without letting either relax.", "free_sheet": {"structure": "GaSe type", "lattice_A": [3.75, 3.75], "ionisation_energy_eV": 6.312, "electron_affinity_eV": 3.324}, "values": {"electron_barrier_eV": 1.371, "hole_barrier_eV": 1.617, "work_function_of_slab_underside_eV": 4.71, "vacuum_level_change_on_adding_sheet_eV": 0.014, "rigid_work_of_separation_J_per_m2": 3.436, "spacing_between_outer_planes_A": 2.188}, "cells": [{"contact_thickness": "4 planes", "contact_strains": [0.006, -0.0143], "area_A2": 60.9, "weight": 0.5, "values": {"electron_barrier_eV": 1.474, "hole_barrier_eV": 1.514, "work_function_of_slab_underside_eV": 4.717, "vacuum_level_change_on_adding_sheet_eV": 0.078, "rigid_work_of_separation_J_per_m2": 3.942, "spacing_between_outer_planes_A": 2.163}, "largest_force_eV_per_A": 0.033, "structure_from_learned_potential": {"cell_A": [[-0.0, 6.496, 0.0], [-9.376, -3.248, 0.0], [0.0, 0.0, 28.725]], "symbols": ["Ga", "Ga", "Se", "Se", "Ga", "Ga", "Se", "Se", "Ga", "Ga", "Se", "Se", "Ga", "Ga", "Se", "Se", "Ga", "Ga", "Se", "Se", "Nb", "Nb", "Nb", "Nb", "Nb", "Nb", "Nb", "Nb", "Nb", "Nb", "Nb", "Nb", "Nb", "Nb", "Nb", "Nb", "Nb", "Nb", "Nb", "Nb", "Nb", "Nb", "Nb", "Nb", "Nb", "Nb", "Nb", "Nb", "Nb", "Nb", "Nb", "Nb"], "positions_A": [[-11.483, 1.911, 20.17], [-11.551, 2.881, 17.807], [-11.413, 4.154, 21.339], [-10.392, 4.782, 15.948], [-7.593, 1.976, 20.226], [-7.077, 2.336, 17.713], [-7.754, 4.109, 21.469], [-7.059, 4.753, 16.752], [-9.541, 5.273, 20.227], [-9.083, 5.792, 17.788], [-9.528, 7.435, 21.354], [-8.963, 8.021, 16.151], [-4.022, 2.109, 20.471], [-3.961, 1.337, 18.182], [-3.839, 4.177, 21.725], [-3.722, 4.897, 16.063], [-5.754, 5.151, 20.519], [-5.223, 5.655, 18.192], [-5.854, 7.407, 21.614], [-5.073, 8.227, 16.0], [-7.038, -1.646, 14.044], [-4.696, -0.016, 14.094], [-7.048, 1.604, 14.077], [0.018, 0.002, 14.073], [-2.478, 1.671, 13.862], [-4.694, 3.331, 14.046], [0.012, 3.216, 14.041], [-2.236, 4.894, 13.911], [-7.032, 3.248, 11.654], [-4.688, -1.624, 11.654], [-7.032, 0.0, 11.654], [0.0, 4.872, 11.654], [-2.344, 0.0, 11.654], [-4.688, 1.624, 11.654], [0.0, 1.624, 11.654], [-2.344, 3.248, 11.654], [-7.032, 1.624, 9.257], [-4.688, 3.248, 9.257], [-7.032, -1.624, 9.257], [0.0, 3.248, 9.257], [-2.344, 4.872, 9.257], [-4.688, 0.0, 9.257], [0.0, 0.0, 9.257], [-2.344, 1.624, 9.257], [-7.032, 0.0, 7.0], [-4.688, 1.624, 7.0], [-7.032, 3.248, 7.0], [0.0, 1.624, 7.0], [-2.344, 3.248, 7.0], [-4.688, -1.624, 7.0], [0.0, 4.872, 7.0], [-2.344, 0.0, 7.0]]}, "structure_after_dft": {"cell_A": [[-0.0, 6.496, 0.0], [-9.376, -3.248, 0.0], [0.0, 0.0, 28.725]], "symbols": ["Ga", "Ga", "Se", "Se", "Ga", "Ga", "Se", "Se", "Ga", "Ga", "Se", "Se", "Ga", "Ga", "Se", "Se", "Ga", "Ga", "Se", "Se", "Nb", "Nb", "Nb", "Nb", "Nb", "Nb", "Nb", "Nb", "Nb", "Nb", "Nb", "Nb", "Nb", "Nb", "Nb", "Nb", "Nb", "Nb", "Nb", "Nb", "Nb", "Nb", "Nb", "Nb", "Nb", "Nb", "Nb", "Nb", "Nb", "Nb", "Nb", "Nb"], "positions_A": [[-11.821, 2.35, 20.123], [-12.299, 3.185, 17.853], [-11.674, 4.578, 21.262], [-10.53, 4.605, 16.073], [-7.961, 2.497, 20.407], [-7.209, 2.342, 18.065], [-8.13, 4.592, 21.686], [-7.07, 4.616, 16.756], [-9.752, 5.654, 20.15], [-9.079, 5.754, 17.702], [-9.913, 7.812, 21.283], [-8.773, 7.966, 16.174], [-4.315, 2.472, 20.451], [-4.718, 1.683, 18.165], [-4.173, 4.592, 21.631], [-3.69, 4.961, 15.944], [-6.191, 5.646, 20.684], [-5.806, 5.966, 18.338], [-6.148, 7.892, 21.73], [-4.878, 8.23, 15.735], [-7.078, -1.65, 13.937], [-4.675, -0.042, 13.958], [-7.038, 1.596, 14.062], [-0.01, -0.046, 14.104], [-2.482, 1.676, 13.898], [-4.702, 3.392, 13.914], [0.007, 3.146, 14.052], [-2.162, 4.841, 13.861], [-7.032, 3.248, 11.606], [-4.688, -1.624, 11.606], [-7.032, 0.0, 11.606], [0.0, 4.872, 11.606], [-2.344, 0.0, 11.606], [-4.688, 1.624, 11.606], [0.0, 1.624, 11.606], [-2.344, 3.248, 11.606], [-7.032, 1.624, 9.274], [-4.688, 3.248, 9.274], [-7.032, -1.624, 9.274], [0.0, 3.248, 9.274], [-2.344, 4.872, 9.274], [-4.688, 0.0, 9.274], [0.0, 0.0, 9.274], [-2.344, 1.624, 9.274], [-7.032, 0.0, 7.021], [-4.688, 1.624, 7.021], [-7.032, 3.248, 7.021], [0.0, 1.624, 7.021], [-2.344, 3.248, 7.021], [-4.688, -1.624, 7.021], [0.0, 4.872, 7.021], [-2.344, 0.0, 7.021]]}}, {"contact_thickness": "5 planes", "contact_strains": [0.006, -0.0143], "area_A2": 60.9, "weight": 0.5, "values": {"electron_barrier_eV": 1.268, "hole_barrier_eV": 1.719, "work_function_of_slab_underside_eV": 4.703, "vacuum_level_change_on_adding_sheet_eV": -0.051, "rigid_work_of_separation_J_per_m2": 2.93, "spacing_between_outer_planes_A": 2.213}, "largest_force_eV_per_A": 0.025, "structure_from_learned_potential": {"cell_A": [[-0.0, 6.496, 0.0], [-9.376, -3.248, 0.0], [0.0, 0.0, 30.952]], "symbols": ["Ga", "Ga", "Se", "Se", "Ga", "Ga", "Se", "Se", "Ga", "Ga", "Se", "Se", "Ga", "Ga", "Se", "Se", "Ga", "Ga", "Se", "Se", "Nb", "Nb", "Nb", "Nb", "Nb", "Nb", "Nb", "Nb", "Nb", "Nb", "Nb", "Nb", "Nb", "Nb", "Nb", "Nb", "Nb", "Nb", "Nb", "Nb", "Nb", "Nb", "Nb", "Nb", "Nb", "Nb", "Nb", "Nb", "Nb", "Nb", "Nb", "Nb", "Nb", "Nb", "Nb", "Nb", "Nb", "Nb", "Nb", "Nb"], "positions_A": [[-17.377, 1.308, 22.719], [-16.819, 1.322, 20.254], [-17.499, 3.438, 23.952], [-17.078, 3.332, 18.565], [-13.727, 1.177, 22.5], [-14.161, 1.949, 20.198], [-13.742, 3.436, 23.577], [-12.695, 3.09, 18.313], [-15.765, 4.642, 22.628], [-15.203, 4.272, 20.216], [-15.539, 6.72, 23.926], [-15.219, 6.488, 18.569], [-9.89, 1.144, 22.566], [-9.566, 1.067, 20.073], [-9.996, 3.378, 23.599], [-9.344, 3.338, 19.056], [-11.868, 4.476, 22.43], [-11.415, 4.441, 19.97], [-11.829, 6.606, 23.643], [-11.283, 6.493, 18.489], [-7.018, -1.637, 16.463], [-4.801, 0.036, 16.197], [-7.023, 1.671, 16.464], [0.022, -0.011, 16.363], [-2.335, 1.596, 16.365], [-4.618, 3.269, 16.258], [-0.001, 3.232, 16.407], [-2.311, 4.875, 16.386], [-7.032, 3.248, 14.026], [-4.688, -1.624, 14.026], [-7.032, 0.0, 14.026], [0.0, 4.872, 14.026], [-2.344, 0.0, 14.026], [-4.688, 1.624, 14.026], [0.0, 1.624, 14.026], [-2.344, 3.248, 14.026], [-7.032, 1.624, 11.636], [-4.688, 3.248, 11.636], [-7.032, -1.624, 11.636], [0.0, 3.248, 11.636], [-2.344, 4.872, 11.636], [-4.688, 0.0, 11.636], [0.0, 0.0, 11.636], [-2.344, 1.624, 11.636], [-7.032, 0.0, 9.249], [-4.688, 1.624, 9.249], [-7.032, 3.248, 9.249], [0.0, 1.624, 9.249], [-2.344, 3.248, 9.249], [-4.688, -1.624, 9.249], [0.0, 4.872, 9.249], [-2.344, 0.0, 9.249], [-7.032, -1.624, 7.0], [-4.688, 0.0, 7.0], [-7.032, 1.624, 7.0], [0.0, 0.0, 7.0], [-2.344, 1.624, 7.0], [-4.688, 3.248, 7.0], [0.0, 3.248, 7.0], [-2.344, 4.872, 7.0]]}, "structure_after_dft": {"cell_A": [[-0.0, 6.496, 0.0], [-9.376, -3.248, 0.0], [0.0, 0.0, 30.952]], "symbols": ["Ga", "Ga", "Se", "Se", "Ga", "Ga", "Se", "Se", "Ga", "Ga", "Se", "Se", "Ga", "Ga", "Se", "Se", "Ga", "Ga", "Se", "Se", "Nb", "Nb", "Nb", "Nb", "Nb", "Nb", "Nb", "Nb", "Nb", "Nb", "Nb", "Nb", "Nb", "Nb", "Nb", "Nb", "Nb", "Nb", "Nb", "Nb", "Nb", "Nb", "Nb", "Nb", "Nb", "Nb", "Nb", "Nb", "Nb", "Nb", "Nb", "Nb", "Nb", "Nb", "Nb", "Nb", "Nb", "Nb", "Nb", "Nb"], "positions_A": [[-17.406, 1.581, 22.574], [-16.698, 1.409, 20.206], [-17.428, 3.702, 23.829], [-17.112, 3.386, 18.504], [-13.643, 1.541, 22.463], [-14.317, 2.276, 20.252], [-13.688, 3.775, 23.58], [-12.76, 3.07, 18.354], [-15.694, 4.954, 22.588], [-15.274, 4.558, 20.17], [-15.505, 7.049, 23.807], [-15.29, 6.375, 18.37], [-9.826, 1.418, 22.472], [-9.557, 1.172, 20.01], [-9.957, 3.624, 23.547], [-9.326, 3.428, 19.023], [-11.815, 4.708, 22.352], [-11.41, 4.472, 19.906], [-11.766, 6.869, 23.511], [-11.302, 6.555, 18.457], [-7.032, -1.624, 16.439], [-4.803, 0.021, 16.18], [-7.043, 1.652, 16.397], [-0.006, 0.008, 16.294], [-2.338, 1.579, 16.385], [-4.559, 3.257, 16.199], [-0.039, 3.231, 16.365], [-2.328, 4.899, 16.364], [-7.032, 3.248, 13.988], [-4.688, -1.624, 13.988], [-7.032, 0.0, 13.988], [0.0, 4.872, 13.988], [-2.344, 0.0, 13.988], [-4.688, 1.624, 13.988], [0.0, 1.624, 13.988], [-2.344, 3.248, 13.988], [-7.032, 1.624, 11.676], [-4.688, 3.248, 11.676], [-7.032, -1.624, 11.676], [0.0, 3.248, 11.676], [-2.344, 4.872, 11.676], [-4.688, 0.0, 11.676], [0.0, 0.0, 11.676], [-2.344, 1.624, 11.676], [-7.032, 0.0, 9.333], [-4.688, 1.624, 9.333], [-7.032, 3.248, 9.333], [0.0, 1.624, 9.333], [-2.344, 3.248, 9.333], [-4.688, -1.624, 9.333], [0.0, 4.872, 9.333], [-2.344, 0.0, 9.333], [-7.032, -1.624, 7.102], [-4.688, 0.0, 7.102], [-7.032, 1.624, 7.102], [0.0, 0.0, 7.102], [-2.344, 1.624, 7.102], [-4.688, 3.248, 7.102], [0.0, 3.248, 7.102], [-2.344, 4.872, 7.102]]}}], "notes_on_the_results": {"notes": ["in the first cell, the atoms of the sheet's lowest plane lie from 1.76 to 2.78 Å over the contact's top plane, and the barriers are means over places that differ by up to 0.38 eV", "in the second cell, the atoms of the sheet's lowest plane lie from 2.03 to 2.69 Å over the contact's top plane, and the barriers are means over places that differ by up to 0.41 eV", "a bond in the sheet has changed by over 10%, so the barriers only say where the free sheet's edges would lie"]}, "run_times": ["starting structure from the learned potential PET-MAD, 2 runs (52 to 60 atoms): 70 to 72 s each on 16 vCPUs (AMD EPYC).", "r²SCAN+rVV10 relaxation in our DFT code, 2 runs (52 to 60 atoms): 666 to 908 s each on 16 vCPUs (AMD EPYC).", "r²SCAN+rVV10 single point in our DFT code, 2 runs (52 to 60 atoms): 163 to 289 s each on 16 vCPUs (AMD EPYC, Intel Xeon).", "r²SCAN+rVV10 single points on the whole and its two parts in our DFT code, 2 runs (52 to 60 atoms): 157 to 258 s each on 16 vCPUs (AMD EPYC, Intel Xeon)."]}